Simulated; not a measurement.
{"formula": "Tl3Bi3PuS8", "space_group": "R-3m", "property": "a calculation that gave no result", "of": {"calculation": "an absorption spectrum", "settings": {"gap": "HSE06", "wavelength": 589, "thickness": 500}}, "method": {"name": "an absorption spectrum, for the crystal as relaxed in r²SCAN+rVV10", "program": "dft"}, "notes": ["The remaining notes are on the crystal's structure and ground state.", "A partly filled 5f shell has several states in r²SCAN, and a calculation can end in one that is up to 0.1 eV per atom above the lowest, with another gap and another ranking of the magnetic orders.", "With moments on an open 5f shell, the gap in r²SCAN+rVV10 was typically one to two thirds of HSE06's in our tests, both without spin–orbit coupling, which may narrow them.", "r²SCAN+rVV10 can choose the wrong magnetic order, or give one to a crystal that really has none."], "caution": "The crystal's structure or ground state is in some doubt; see the notes after the results.", "structure": {"cell": {"a": 8.096, "c": 22.296}, "sites": [["Tl", "9d", 0.5, 0, 0.5], ["Bi", "9e", 0.5, 0, 0], ["Pu", "3a", 0, 0, 0], ["S", "6c", 0, 0, 0.2624], ["S", "18h", 0.1599, 0.8401, 0.0682]], "relaxed_in": "r²SCAN+rVV10", "starting_structure": "a calculated one from the Alexandria database"}, "ground_state": {"method": "r²SCAN+rVV10", "program": "dft", "energy_above_hull_meV_per_atom": 27, "magnetic_order": "antiferromagnetic"}, "notes_on_the_results": {"notes": ["It was stopped before it finished.", "The remaining notes are on the crystal's structure and ground state.", "The ground state's moments on plutonium are the spins alone, without the orbital moments that spin–orbit coupling brings. The real moments on plutonium, and their order, may be quite different, or they may vanish.", "The spins lie 8.1 Å or more apart and hardly couple, so they would be paramagnetic at all but the lowest temperatures.", "The ground state's band edges weren't searched for again with spin–orbit coupling, so its gap with that may be too wide."]}, "run_times": {"this_calculation": ["r²SCAN+rVV10 single point with independent-particle optics, unfinished (30 atoms, 64 k-points, 173 empty bands, spin-polarised): 5.0 h on 16 vCPUs (Intel Xeon)."]}}